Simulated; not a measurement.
{"formula": "La4PtPSe2", "space_group": "P2/m", "property": "orbital make-up of the electronic states", "method": {"name": "r²SCAN+rVV10, with Löwdin's projections of the states", "program": "our DFT code", "known_error": "In our tests on 61 crystals, our DFT code and VASP agreed within 0.05 eV on a centre and 1 point on a share nine times in ten, but another choice of orbitals often changes a share by 10 to 60% of itself, and typically moves a centre by 0.1 eV, or by 0.3 for an early metal's d and 0.7 for a metal's p."}, "notes": ["Our DFT code projects the states on free atoms' orbitals, made orthogonal by Löwdin's method, and our own script averages over energy, so counts and shares are approximate.", "A shell's centre is the mean energy of the middle 80% of its filled states, over all its element's atoms, and its marks are the means around their 10% and 90% points. Its count includes its share of the bonds, so a formally empty shell has one too.", "Energies are from the Fermi level, and states are counted down to −12 eV, or −17 for La 5d, P 3p and Se 4p. A shell may have gaps between its marks, so its centre is a mean and needn't be a level. Weight in a distant band can pull a mark far out, and the centre too.", "Densities of states are of both spins, and are converged to about 5%, except beside narrow peaks and in dips. Those at the Fermi level are averaged over about 0.1 eV, so beside a steep edge they take in its tail.", "The rest of the states lies in shells that aren't named, such as most elements' outer s, or in no orbital, as between the atoms. Most metals' empty p shells aren't projected on, so their neighbours' counts and shares take in part of that weight.", "The d shell of La is wide enough to take in part of the neighbours' states, so its weight in the filled states and at the Fermi level can be too high.", "The f shell of La is empty in the free atom, so its count is mixed in from other states, and its weight in the filled states and at the Fermi level depends much on the projection.", "These states are calculated without spin–orbit coupling, which would split Pt 5d and Se 4p."], "structure": {"cell": {"a": 7.495, "b": 4.218, "c": 7.531, "beta": 109.62}, "sites": [["La", "2m", 0.2605, 0, 0.7591], ["La", "2n", 0.2405, 0.5, 0.2308], ["Pt", "1a", 0, 0, 0], ["P", "1e", 0.5, 0.5, 0], ["Se", "1f", 0, 0.5, 0.5], ["Se", "1g", 0.5, 0, 0.5]], "relaxed_in": "r²SCAN+rVV10", "starting_structure": "a calculated one from the Alexandria database"}, "values": {"filled_shells": {"La 5d": {"electrons_per_atom": 2.0, "centre_eV": -2.79, "lower_mark_eV": null, "upper_mark_eV": -0.2}, "La 4f": {"electrons_per_atom": 0.2, "centre_eV": -2.6, "lower_mark_eV": -4.1, "upper_mark_eV": -0.2}, "Pt 5d": {"electrons_per_atom": 8.9, "centre_eV": -3.6, "lower_mark_eV": -4.2, "upper_mark_eV": -3.1}, "P 3p": {"electrons_per_atom": 3.8, "centre_eV": -2.41, "lower_mark_eV": -3.3, "upper_mark_eV": -2.1}, "Se 4p": {"electrons_per_atom": 4.5, "centre_eV": -3.95, "lower_mark_eV": -4.7, "upper_mark_eV": -2.8}}, "states_at_the_fermi_level_per_eV_per_atom": 0.72, "mean_states_per_eV_per_atom_in_ranges_from_the_fermi_level": {"−1.5 to 0 eV": 0.25, "−0.3 to 0 eV": 0.88, "0 to 0.3 eV": 0.64, "0 to 1.5 eV": 0.71}, "shares_at_the_fermi_level_percent": {"La 5d": 74, "La 4f": 6, "Pt 5d": 2, "Se 4p": 2, "P 3p": 2, "the rest": 13}, "states_at_the_fermi_level_per_eV_per_atom_of_its_element": {"La 5d": 1.07, "La 4f": 0.091, "Pt 5d": 0.14, "P 3p": 0.091, "Se 4p": 0.059}}, "ground_state": {"method": "r²SCAN+rVV10", "program": "our DFT code", "energy_above_hull_meV_per_atom": 73, "magnetic_order": "none"}, "notes_on_the_results": {"notes": ["Part of La 5d lies far down, among the s bands, which pull its lower mark down to −7.1 eV, so that isn't given as a value.", "Within 1.5 eV of the Fermi level the density of states, per eV and atom and averaged over about 0.1 eV, is highest (1.23) at the upper end of that range. Unaveraged, it is under 0.002, as in a gap or a very light band, from about −1.77 to −0.77 eV."]}, "run_times": {"this_property": ["Our DFT code, r²SCAN+rVV10 single point with density of states (8 atoms, 225 k-points, 1,600-point k-mesh for the density of states): 41 s on 16 vCPUs (AMD EPYC)."]}}